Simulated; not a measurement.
{"formula": "Mg4Te3Se", "space_group": "P-4m2", "property": "surface energy and band edges", "of": {"face": "(0 0 1)", "terminations": ["half a plane of Mg, with Se at 1.35 Å beneath it as cut", "half a plane of Mg, with Te at 1.63 Å, Mg at 3.27 Å, Te at 4.92 Å, Mg at 6.57 Å and Te at 8.21 Å beneath it as cut"]}, "method": {"name": "r²SCAN+rVV10 on a slab, with HSE06 for the band edges that are marked so", "program": "dft", "known_error": "In our tests on ten faces, ionisation energies were on average 0.4 eV off in HSE06 and 0.8 in r²SCAN, and up to 1.1 and 1.7 too low (MgO), and seven faces' affinities 0.3 and 0.4 eV off on average, and up to 0.9 and 1.2; the surface energy is untested."}, "notes": ["The band edges are the crystal's own, and leave out the face's states in the gap, which either side may hold.", "The cut leaves half of one plane on each side, and a face that ends in a whole plane can have very different values.", "The cut breaks 5.0 Mg–Se (2.61 Å) and 5.0 Mg–Te (2.77 Å) bonds per nm², for the two new faces together.", "The slab's two sides differ, so its energy and stress are their means, and any pair of numbers is in the order of the terminations.", "The slab is bare and stoichiometric. A learned potential (PET-OMat) chose its cut and starting positions, from which r²SCAN+rVV10 relaxed it, with its middle held. A reconstruction may have been missed.", "The remaining notes are on the crystal's structure and ground state.", "The gap in r²SCAN+rVV10 is typically 20 to 30% too narrow, by our tests.", "With spin–orbit coupling a gap in r²SCAN+rVV10 is usually too narrow, so it needn't be nearer the real one than the gap without."], "caution": "Some of these results are doubtful; see the notes after them.", "values": {"mean_surface_energy_J_per_m2": 0.71, "ionisation_energy_eV": [7.37, 7.27], "electron_affinity_eV": [4.6, 4.5], "ionisation_energy_hse06_eV": [7.6, 7.49], "electron_affinity_hse06_eV": [4.54, 4.43], "filled_surface_states_above_valence_top_eV": 1.03, "mean_tensile_surface_stress_averaged_over_directions_N_per_m": -0.9, "outer_atoms_move_out_from_slab_middle_A": [{"Mg": -2.19}, {"Mg": -2.54}]}, "structure": {"cell": {"a": 4.476, "c": 12.533}, "sites": [["Mg", "2g", 0, 0.5, 0.1314], ["Mg", "2g", 0, 0.5, 0.6074], ["Te", "1a", 0, 0, 0], ["Te", "2f", 0.5, 0.5, 0.2623], ["Se", "1d", 0, 0, 0.5]], "relaxed_in": "r²SCAN+rVV10", "starting_structure": "a calculated one from the Materials Project", "slab": {"atoms": 32, "thickness_A": 25.1, "surface_cell": {"a": 6.33, "b": 6.33, "gamma": 90.0}}}, "ground_state": {"method": "r²SCAN+rVV10", "program": "dft", "energy_above_hull_meV_per_atom": 19, "magnetic_order": "none"}, "notes_on_the_results": {"notes": ["Relaxing moves Mg atoms by up to 2.5 Å, so the values are of a face that has rearranged, and may no longer end as it was cut.", "The values leave out spin–orbit coupling, which takes the crystal's gap from 2.76 to 2.51 eV, and can move both band edges.", "Another cut of this face gives 0.69 J/m², as the mean of its two sides."]}, "run_times": {"this_property": ["The learned potential PET-OMat, first guess at the structure, which DFT may not use (8 atoms): 14 s on 4 vCPUs (AMD EPYC).", "The learned potential PET-OMat, screening and relaxations of candidate slabs, 3 runs (at most 128 atoms): from 20 s (1 face) to 4.3 min (14 faces) on 16 vCPUs, summing to 5.0 min.", "r²SCAN+rVV10 single point, 9 runs (cell with vacuum): from 21 s (24 atoms, 10 k-points) to 64 s (64 atoms, 8 k-points) on 16 vCPUs (AMD EPYC), summing to 5.3 min.", "r²SCAN+rVV10 single point, 9 runs: from 16 s (16 atoms, 4 k-points, cell with vacuum) to 39 s (40 atoms, 2 k-points, cell with vacuum) on 4 vCPUs (AMD EPYC), summing to 3.3 min.", "r²SCAN+rVV10 relaxation in a fixed cell, 8 runs (cell with vacuum): from 16 s (16 atoms, 9 k-points, 6 steps) to 62 s (64 atoms, 3 k-points, 5 steps) on 16 vCPUs (AMD EPYC), summing to 4.6 min.", "r²SCAN+rVV10 single point with band energies, 4 runs (cell with vacuum): from 32 s (32 atoms, 16 k-points, bands at 13 k-points) to 3.4 min (64 atoms, 8 k-points, bands at 14 k-points) on 16 vCPUs (AMD EPYC), summing to 6.2 min.", "r²SCAN+rVV10 single point with band energies (8 atoms, 36 k-points, bands at 1 k-point): 10 s on 4 vCPUs (AMD EPYC).", "HSE06 single point (8 atoms, 36 k-points): 14 s on 16 vCPUs (AMD EPYC).", "HSE06 single point, 4 runs (cell with vacuum): from 1.8 min (24 atoms, 3 k-points) to 52 min (40 atoms, 2 k-points) on 16 vCPUs (AMD EPYC), summing to 58 min.", "Together these used 21 vCPU-hours.", "These runs were for 4 cuts of its faces together."]}}